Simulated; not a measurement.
{"material": "amorphous Si₆₀Na₂₆Ti₁₄ oxide", "family": "silicate glasses and oxynitrides", "design": {"base": "Si", "second": "Ti", "second_percent": 14, "third": "Na", "third_percent": 26, "fourth": null, "fourth_percent": 0, "nitrogen": 0}, "nominal_atomic_percent": {"Na": 9.96, "O": 61.69, "Si": 22.99, "Ti": 5.36}, "method": "One cell of this glass, which learned potentials quenched from the melt and DFT then relaxed. One cell's values scatter about the glass's. Springs kept the hot anions from pairing. So fast a quench leaves more disorder than a real glass has, and the composition may really crystallise or unmix. VASP then calculated the cells in r²SCAN+rVV10 at one k-point, without spin. A cell counts as relaxed if no force is over 0.15 eV/Å. A learned potential proposes how the ions follow a strain or a field, and directions in which it slides are pinned. That can leave one cell's modulus a fifth too high. The moduli are Voigt's averages, an upper bound. Neighbours are counted within 1.32 times the cation's usual distance to its three nearest anions, and their means are over the cations. The mean bond length averages each kind of bond's median. The formation energy is from the elements' crystals and molecules, whose runs had their own cutoff and k-meshes, with no correction. The electrons' responses are plain r²SCAN's. The spectrum is of independent electrons on a finer mesh, with the empty bands raised by HSE06's shift. Tauc's line is fitted where α is 30,000 to 200,000 per cm, and no gap is given where it ends well below the cells' lowest transitions. The index is at 633 nm, from ε∞ in a finite field, with that spectrum's dispersion.", "check_against_measurements": {"summary": "Against measurements on dense films and bulk glasses of oxides and oxynitrides, this method's mean error, and its root-mean-square error in a change, were: density 1% low and 5% (45 cases); Young's modulus 18% low and 21% (29 cases); index 1% high and 3% (34 cases); dielectric constant κ 3% low and 37% (76 cases); Tauc gap 13% low and 23% (31 cases, and 1 with no value). Over amorphous materials of all sorts, they were 1% high and 2% for 50 bond lengths, and 1% high and 13% for 53 coordination numbers. No formation energy or thermal conductivity was compared.", "properties": {"density": {"bar": "met", "least_change_taken_as_resolved": "12%"}, "Young's modulus": {"bar": "missed, with an error in a change of 21% (23% among films), against a bar of 11% and 64% for predicting no change", "least_change_taken_as_resolved": "26%"}, "refractive index": {"bar": "missed, with an error in a change of 4.1% among films, against a bar of 3.5% and 19% for predicting no change", "least_change_taken_as_resolved": "7%"}, "dielectric constant κ": {"bar": "missed, with an error in a change of 37% (45% among films), against a bar of 15% and 90% for predicting no change", "least_change_taken_as_resolved": "57%"}, "Tauc gap": {"bar": "missed, with an error in a change of 23%, against a bar of 9% and 39% for predicting no change", "least_change_taken_as_resolved": "26%"}, "mean bond length": {"bar": "missed, with an error in a change of 2.7% among films, against a bar of 2% and 22% for predicting no change", "least_change_taken_as_resolved": "4%"}, "mean coordination number": {"bar": "missed, with an error in a change of 13% (15% among films), against a bar of 10% and 69% for predicting no change", "least_change_taken_as_resolved": "17%"}}}, "atoms_in_the_cell": {"Na": 10, "O": 63, "Si": 23, "Ti": 6}, "density_g_per_cm3": 2.606, "youngs_modulus_gpa": 56.908, "mean_coordination": 4.615, "mean_bond_length_angstrom": 1.947, "formation_energy_ev_per_atom": -2.892, "bulk_modulus_gpa": 37.736, "shear_modulus_gpa": 22.788, "failures": [], "structure_from_the_learned_potential": {"cubic_cell_side_angstrom": 11.189, "positions_angstrom": {"Na": [[3.912, 5.417, 3.203], [0.457, 5.461, 3.979], [7.831, 8.241, 4.41], [2.546, 7.337, 5.923], [2.097, 3.883, 10.652], [6.475, 11.071, 2.127], [8.15, 9.765, 10.028], [7.662, 4.775, 0.925], [3.701, 1.192, 9.098], [9.345, 10.495, 1.786]], "O": [[7.0, 2.19, 8.603], [7.814, 2.842, 3.248], [1.939, 8.207, 2.819], [5.481, 2.176, 2.331], [3.87, 9.057, 4.343], [4.623, 9.545, 6.788], [10.595, 8.733, 3.342], [2.686, 4.488, 7.59], [2.758, 10.716, 2.486], [9.337, 2.21, 1.18], [9.829, 9.974, 5.503], [6.121, 6.383, 5.544], [7.441, 9.038, 2.357], [6.802, 10.557, 8.105], [5.164, 1.166, 7.175], [9.862, 2.752, 5.212], [4.68, 10.02, 0.817], [8.439, 0.323, 3.611], [6.552, 8.433, 11.043], [3.739, 1.239, 0.553], [3.97, 7.666, 10.941], [3.418, 2.686, 5.826], [2.259, 10.317, 11.096], [5.868, 2.24, 4.936], [0.595, 8.93, 9.523], [8.349, 4.35, 9.577], [1.676, 1.664, 9.837], [7.823, 0.198, 0.316], [11.017, 3.535, 9.808], [2.432, 5.055, 4.971], [9.942, 4.726, 0.717], [0.035, 6.554, 10.472], [9.213, 1.858, 9.906], [4.083, 4.269, 1.034], [6.222, 5.043, 7.85], [0.183, 7.729, 5.67], [4.176, 6.601, 7.42], [8.209, 4.683, 4.933], [1.323, 9.879, 4.679], [6.457, 10.01, 4.974], [0.627, 2.799, 1.089], [3.413, 5.451, 9.876], [1.793, 6.873, 8.365], [0.062, 6.607, 1.885], [10.432, 7.138, 8.063], [0.958, 3.137, 6.274], [4.161, 0.269, 4.981], [5.878, 4.51, 3.725], [7.815, 1.021, 6.396], [0.195, 9.036, 0.925], [8.772, 7.174, 5.967], [10.678, 5.241, 6.156], [6.36, 7.877, 7.802], [4.835, 9.56, 9.381], [7.557, 6.445, 3.156], [6.132, 5.342, 10.545], [4.869, 3.021, 9.916], [10.92, 11.14, 10.807], [9.73, 3.216, 7.633], [5.465, 6.677, 1.646], [6.948, 2.755, 0.127], [8.878, 7.082, 0.658], [10.174, 3.922, 3.058]], "Si": [[0.436, 7.358, 9.117], [10.615, 3.606, 6.378], [6.973, 5.587, 4.372], [6.764, 0.981, 7.61], [2.51, 9.559, 3.583], [9.534, 3.346, 9.214], [10.387, 3.387, 1.527], [3.076, 5.837, 8.391], [11.034, 9.138, 4.883], [4.87, 10.016, 5.254], [0.425, 8.142, 2.221], [3.337, 10.927, 0.956], [8.204, 1.695, 0.067], [5.014, 8.865, 10.869], [8.982, 3.512, 4.122], [10.173, 6.798, 6.485], [5.676, 9.345, 8.018], [0.726, 9.895, 10.821], [4.608, 1.648, 5.723], [6.212, 2.916, 3.52], [10.261, 6.294, 0.565], [5.812, 6.443, 7.172], [2.382, 3.922, 6.094]], "Ti": [[0.212, 1.819, 10.607], [4.659, 5.922, 0.158], [4.919, 2.712, 0.523], [6.505, 3.912, 9.322], [7.176, 7.594, 1.521], [8.207, 10.936, 5.143]]}}, "structure_relaxed_by_dft": {"cubic_cell_side_angstrom": 11.143, "positions_angstrom": {"Na": [[3.888, 5.412, 3.225], [0.461, 5.459, 3.973], [8.165, 8.274, 4.178], [2.537, 7.325, 5.911], [2.216, 3.758, 10.49], [6.453, 11.033, 2.136], [8.097, 9.687, 9.997], [7.6, 4.735, 1.108], [3.752, 1.094, 9.109], [9.334, 10.559, 1.746]], "O": [[6.945, 2.187, 8.628], [7.794, 2.818, 3.22], [1.92, 8.159, 2.785], [5.449, 2.157, 2.348], [3.906, 8.991, 4.268], [4.61, 9.496, 6.728], [10.551, 8.709, 3.362], [2.742, 4.413, 7.586], [2.706, 10.692, 2.488], [9.297, 2.144, 1.204], [9.84, 9.95, 5.538], [6.09, 6.339, 5.532], [7.485, 9.039, 2.229], [6.748, 10.526, 8.108], [5.12, 1.172, 7.155], [9.823, 2.699, 5.191], [4.643, 10.04, 0.805], [8.415, 0.291, 3.633], [6.449, 8.384, 10.947], [3.646, 1.295, 0.578], [3.849, 7.669, 10.963], [3.358, 2.629, 5.747], [2.216, 10.294, 11.059], [5.854, 2.309, 4.957], [0.596, 8.866, 9.473], [8.322, 4.381, 9.557], [1.681, 1.606, 9.688], [7.736, 0.204, 0.283], [11.008, 3.534, 9.707], [2.413, 5.051, 4.992], [9.888, 4.654, 0.711], [0.037, 6.491, 10.426], [9.173, 1.892, 9.881], [4.034, 4.287, 1.079], [6.197, 5.048, 7.878], [0.182, 7.671, 5.662], [4.154, 6.592, 7.378], [8.205, 4.671, 4.881], [1.376, 9.801, 4.701], [6.5, 9.899, 4.94], [0.642, 2.729, 1.022], [3.45, 5.45, 9.832], [1.756, 6.788, 8.301], [0.008, 6.577, 1.88], [10.339, 7.097, 8.034], [0.939, 3.125, 6.306], [4.239, 0.255, 4.905], [5.897, 4.533, 3.655], [7.758, 1.029, 6.389], [0.144, 9.022, 0.922], [8.702, 7.15, 5.902], [10.605, 5.211, 6.123], [6.336, 7.853, 7.808], [4.724, 9.529, 9.325], [7.557, 6.459, 3.112], [6.113, 5.317, 10.612], [4.813, 3.008, 9.914], [10.83, 11.089, 10.697], [9.626, 3.2, 7.592], [5.405, 6.715, 1.678], [6.921, 2.788, 0.148], [8.809, 7.015, 0.595], [10.188, 3.858, 3.043]], "Si": [[0.414, 7.294, 9.067], [10.547, 3.579, 6.36], [6.98, 5.614, 4.347], [6.714, 0.997, 7.612], [2.521, 9.497, 3.557], [9.492, 3.368, 9.176], [10.367, 3.317, 1.508], [3.076, 5.801, 8.347], [11.031, 9.101, 4.905], [4.908, 9.937, 5.193], [0.393, 8.111, 2.206], [3.284, 10.924, 0.964], [8.153, 1.7, 0.068], [4.913, 8.851, 10.826], [8.968, 3.477, 4.095], [10.097, 6.761, 6.452], [5.624, 9.311, 7.994], [0.695, 9.85, 10.758], [4.593, 1.64, 5.686], [6.196, 2.929, 3.514], [10.194, 6.226, 0.542], [5.794, 6.429, 7.152], [2.371, 3.885, 6.088]], "Ti": [[0.227, 1.796, 10.474], [4.606, 5.929, 0.21], [4.873, 2.734, 0.558], [6.479, 3.933, 9.351], [7.131, 7.579, 1.454], [8.196, 10.873, 5.179]]}}, "run_times": ["melt and quench on the learned potential PET-MAD-S 1.6 (with VASP's single points, to correct its pressure), 6 runs (99 to 102 atoms): 5,541 to 7,692 s each on 4 vCPUs (AMD EPYC).", "r²SCAN+rVV10 relaxation in VASP, 6 runs (99 to 102 atoms): 1,081 to 4,453 s each on 16 vCPUs (AMD EPYC, Intel Xeon).", "r²SCAN response to a field in VASP, 4 runs (99 to 102 atoms): 968 to 2,199 s each on 16 vCPUs (AMD EPYC, Intel Xeon).", "r²SCAN response to a field in VASP (again, by damped steps, as the Born charges had missed their sum rule), 3 runs (99 atoms): 1,730 to 3,567 s each on 16 vCPUs (AMD EPYC, Intel Xeon).", "r²SCAN+rVV10 force constants in VASP, 4 runs (99 to 102 atoms): 911 to 1,571 s each on 16 vCPUs (AMD EPYC, Intel Xeon).", "r²SCAN+rVV10 elastic constants in VASP, 6 runs (99 to 102 atoms): 1,613 to 3,053 s each on 16 vCPUs (AMD EPYC, Intel Xeon).", "HSE06 levels in VASP, 4 runs (99 to 102 atoms): 195 to 271 s each on 16 vCPUs (AMD EPYC).", "r²SCAN optical spectrum in VASP, 4 runs (99 to 102 atoms): 402 to 1,149 s each on 16 vCPUs (AMD EPYC, Intel Xeon)."]}